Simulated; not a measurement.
{"formula": "Tl2O3", "space_group": "Ia-3", "property": "an insulator's band gap by Slater's half-occupation idea, a semilocal stand-in for GW", "method": {"name": "the DFT-1/2 method, starting from the crystal as relaxed in r²SCAN", "program": "VASP 6.6.1; Quantum ESPRESSO 7.5 for the free atoms' tabulated potentials", "run_in": "PBEsol-1/2", "in_general": "Ferreira, Marques and Teles's method (2008) adds to PBEsol the change in an atom's potential on losing half an electron, cut off to give the widest gap. It is self-consistent, without spin–orbit coupling. Against Tran and Blaha's measured gaps (2017), ours average 0.3 eV too wide for 32 semiconductors (at worst 1.0), and too narrow for five wide-gap oxides (0.5), seven wide-gap halides (1.0), and copper(I) oxide and halides (0.9). Quantum ESPRESSO's atomic code gives that change in the potential, and VASP the levels. Our own scripts trim the change, add it to the PAW data, choose the shells and radii, and find the band edges.", "caveats": ["Its base functional and its rule for d shells were kept here partly because the alternatives overshot measured gaps further, and this crystal may have been among those compared."]}, "caution": "Some of these results are doubtful; see the notes after them.", "values": {"band_gap_in_PBEsol-1/2_in_eV": 0.89, "excess_of_the_least_direct_gap_over_the_band_gap_in_PBEsol-1/2_in_eV": 0}, "structure": {"cell": {"a": 10.604}, "sites": [["Tl", "8a", 0, 0, 0], ["Tl", "24d", 0.2831, 0, 0.25], ["O", "48e", 0.0958, 0.1387, 0.6329]], "relaxed_in": "r²SCAN", "starting_structure": "a measured one from the Crystallography Open Database"}, "notes_on_the_results": {"notes": ["Band gap in PBEsol-1/2, by VASP, on the structure that r²SCAN gave: 0.89 eV, direct, at Γ. The crystal's ground state gave it no gap, and this method can open one in a real semimetal too, since it overshoots most semiconductors' gaps and leaves out spin–orbit coupling. In our tests it gave two of four real semimetals about 0.6 eV.", "In plain PBEsol, the valence top's projection on the atoms' orbitals is 87% O p and 12% Tl d. Half an electron was taken from O 2p.", "The radius was scanned on a coarser k-mesh, where plain PBEsol gives no gap. With O 2p's potential cut off at 1.24, 1.45 and 1.70 Å, the gap is 0.66, 0.89 and 0.73 eV, so 1.47 Å was taken, at the peak of a curve through those.", "With the correction, Tl 5d holds 18% of the top on that mesh, short of the quarter from which a shell is corrected. Correcting it too would give 1.26 eV there, in place of 0.89. That threshold is only a convention, and a like crystal may fall on its other side.", "With the correction, the projection is 82% O p and 18% Tl d at the valence top, and 71% Tl s and 23% O s at the conduction bottom.", "Band gap in r²SCAN itself, by our DFT code in the ground state: none, or under 0.05 eV, as the valence and conduction bands touch or nearly do. The valence bands' top is at Γ, and the conduction bands' bottom at a point near k = (0.19, 0, 0.03). The bands cross or nearly do, for instance at Γ. Here k is in the reciprocal axes of the conventional cell."], "on_the_method": {"caveats": ["The crystal's ground state gave it no gap, and this method can open one in a real semimetal too, since it overshoots most semiconductors' gaps and leaves out spin–orbit coupling. In our tests it gave two of four real semimetals about 0.6 eV."]}}, "run_times": {"this_calculation": ["VASP, PBEsol-1/2 ground state and band-edge search, with the coarser runs that choose the correction (40 atoms, 4×4×4 k-mesh): 31 min on 16 vCPUs (AMD EPYC)."]}}